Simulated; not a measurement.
{"formula": "CsNaMg2As2", "space_group": "P4mm", "property": "electric field gradients and quadrupole couplings", "method": {"name": "r²SCAN+rVV10", "program": "dft", "known_error": "In our tests on 74 crystals, 83 quadrupole couplings of various elements lay typically 10% from the measured ones, and within 25% four times in five, though small ones can be far off."}, "notes": ["The gradients are for atoms at rest. Vzz is the tensor's principal value of largest size. A coupling is the size of eQVzz/h, for the isotope's tabulated quadrupole moment Q (Stone, IAEA, INDC(NDS)-0833, 2021). A site's number counts its element's sites in the structure's order.", "The remaining notes are on the crystal's structure and ground state.", "The gap in r²SCAN+rVV10 is typically 20 to 30% too narrow, by our tests."], "values": {"sites": {"Cs": {"Vzz_1e21_V_per_m2": -4.83, "asymmetry": 0.0, "isotope": "133Cs", "quadrupole_coupling_size_MHz": 0.401, "highest_NQR_line_MHz": 0.086}, "Na": {"Vzz_1e21_V_per_m2": 1.32, "asymmetry": 0.0, "isotope": "23Na", "quadrupole_coupling_size_MHz": 3.31, "highest_NQR_line_MHz": 1.66}, "Mg": {"Vzz_1e21_V_per_m2": -0.84, "asymmetry": 0.31, "isotope": "25Mg", "quadrupole_coupling_size_MHz": 4.06, "highest_NQR_line_MHz": 1.2}, "As1": {"Vzz_1e21_V_per_m2": -0.51, "asymmetry": 0.0, "Vzz_axis": "along c", "isotope": "75As", "quadrupole_coupling_size_MHz": 3.84, "highest_NQR_line_MHz": 1.92}, "As2": {"Vzz_1e21_V_per_m2": 3.44, "asymmetry": 0.0, "Vzz_axis": "along c", "isotope": "75As", "quadrupole_coupling_size_MHz": 25.9, "highest_NQR_line_MHz": 13.0}}}, "structure": {"cell": {"a": 4.464, "c": 8.596}, "sites": [["Cs", "1a", 0, 0, 0], ["Na", "1b", 0.5, 0.5, 0.3458], ["Mg", "2c", 0.5, 0, 0.6191], ["As", "1a", 0, 0, 0.4342], ["As", "1b", 0.5, 0.5, 0.7856]], "relaxed_in": "r²SCAN+rVV10", "starting_structure": "a calculated one from the Open Quantum Materials Database"}, "ground_state": {"method": "r²SCAN+rVV10", "program": "dft", "energy_above_hull_meV_per_atom": 42, "magnetic_order": "none"}, "notes_on_the_results": {"notes": ["By Löwdin's projections, As1's p orbital along the axis of Vzz holds 1.58 electrons, and the two across it 1.61 each on average; As2's p orbital along the axis of Vzz holds 1.55 electrons, and the two across it 1.55 each on average. These counts move charge from anions to cations, so they compare only between sites with like neighbours, and to about 0.03 electron. In our tests an imbalance of under 0.2 electron followed the gradient poorly."]}, "run_times": {"this_property": ["r²SCAN+rVV10 single point with electric field gradients (6 atoms, 216 k-points): 16 s on 4 vCPUs (Intel Xeon).", "r²SCAN+rVV10 single point (6 atoms, 216 k-points): 18 s on 4 vCPUs (Intel Xeon).", "Together these used 2.3 vCPU-minutes."]}}